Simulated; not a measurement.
{"title": "Selective deposition: Ru(tmm)(CO)₃ [tricarbonyl(trimethylenemethane)ruthenium] on a layer of the inhibitor SiMe₃(NMe₂) [(dimethylamino)trimethylsilane] on bare β-Mo₂N(001)", "layer": {"each_molecule_binds_by": "SiMe₃(NMe₂) → SiC₅H₁₄N* + ½ H₂", "molecules_in_the_full_cell": 2, "molecules_per_nm2": 1.4, "note": "The layer is taken as given here, whether or not it would form and last at a process's temperature."}, "notation": "A star marks what is bound to the surface, and an inhibitor's group is written as its formula in square brackets.", "series": [{"series": "Selective deposition: Ru(tmm)(CO)₃ [tricarbonyl(trimethylenemethane)ruthenium] on a layer of SiMe₃(NMe₂) [(dimethylamino)trimethylsilane] on each surface", "what_changes": "the surface"}, {"series": "Selective deposition: each precursor on a layer of SiMe₃(NMe₂) [(dimethylamino)trimethylsilane] on bare β-Mo₂N(001)", "what_changes": "the precursor"}, {"series": "Selective deposition: Ru(tmm)(CO)₃ [tricarbonyl(trimethylenemethane)ruthenium] on a layer of each inhibitor on bare β-Mo₂N(001)", "what_changes": "the inhibitor"}], "method": {"slab": "The slab was cut from the bulk crystal, with 4 atomic layers. The lowest 2 are held at the bulk's places. The best arrangements from annealing with the learned potential PET-MAD-S were at most 0.01 eV lower in DFT. Learned potentials proposed the layer's packing. For this record DFT relaxed all but the 48 held atoms of the slab's 138 (Mo₆₄Si₂C₁₀H₂₈N₃₄), in a periodic cell of 12.01 by 12.01 Å at 90° (1.44 nm²) that is 27.5 Å high. Those atoms and that height are the full layer's.", "dft": "Plane-wave PAW DFT, with a cutoff of 540 eV (around which the plane waves fade out), a 2×2 mesh of k-points shifted from Γ by 0.5 and 0.5 of a step, Gaussian smearing of 0.2 eV and a dipole correction. Each gas is one molecule in a box, at the same cutoff. Structures were converged on r²SCAN+rVV10's own forces, to 0.05 eV/Å, or at worst 0.1, unless a doubt says otherwise, by our optimiser, in which a learned potential only chooses the next point. Each energy is then a single point with a search for lower electronic states, magnetic ones included. That search keeps the slab's magnetic order. The values in optB88-vdW and rev-vdW-DF2 are such single points on r²SCAN+rVV10's structures, and not those methods' own minima or saddles.", "search": "The structures were proposed by the potential PET-MAD (PET-MAD-S 1.6, learned from r²SCAN without spin), with D3(BJ) added. For binding, the whole precursor was dropped on the layer from up to 32 starts, and the lowest were briefly annealed with the layer. A reaction's own start counts as bound too, unless the potential's way in to it has a hump that would hinder it. A lower start behind such a hump is noted, or listed as a reaction if it binds by over 1.8 eV. Each search's energies count from the lowest, in DFT, of a few forms of the layer alone, among them any lower one that it had itself made. These reactions were searched, unless a note says otherwise: the sort that is fastest on the clean face and up to two others, at the roomiest places that the layer leaves, and the likeliest of a few sorts of attack on the inhibitor. For each, the precursor was lowered into the layer from up to 32 starts, held with its bonds half made, and annealed. The lowest structures were climbed to saddles, or scanned along those bonds. Where the top was low, the precursor was also drawn back out by stages, to look for a higher point on its way in. DFT then converged the best path's top and its products, but didn't follow the path between them. A saddle has a negative curvature in DFT along the reacting bonds, and may have soft unstable motions besides. Where none was reached, the top is a structure that springs held, without the springs' energy, which can lie above or below the true saddle. Where the way in has a top too, the values are for the one whose free energy at 500 K is estimated to be higher, and each rate takes whichever is higher by its own method and temperature. A second learned potential also annealed some of the best structures, and its structure is used where DFT found that clearly lower. A lower pose or path, or another reaction altogether, may exist.", "states": "All of these are r²SCAN+rVV10's, unless a key names another method. An atom's number is its place in the cell, and a bonded neighbour is any atom within about 1.3 times the sum of the covalent radii, which at a saddle can be a mere contact. Energies count from the surface before the step, with any arriving gas far away. Atoms' moments are Hirshfeld's. The dipole is the whole cell's, and is positive where its positive end is on top. The room above a site is the mean distance to the inhibitors' nearest heavy atom from points 1.5, 3 and 4.5 Å above it, each counted up to 6 Å. Positions are those of the precursor and the atoms that hold it, with the vacuum along +z.", "rates": "Rates are by transition-state theory, from each named method's energies on r²SCAN+rVV10's structures, with a value for each temperature. The spread is the range of the methods' logarithms. rev-vdW-DF2 and optB88-vdW are close kin, so their agreement shows little. Gases are ideal, with their translation, rigid rotation, symmetry number and spin. Estimated vibrations come from a rule of ours, which turns a gas's rigid motions into soft vibrations and is fitted to calculated ones, so their prefactors are only typical ones. On 919 calculated states, most of them outside that fit, it misses the free energy's thermal part by 12% on average (about 13-fold in a rate at 280 °C), and by far more with bulky ligands, so it's shifted to match a like calculated state where there is one. For a bulky precursor that is bonded or reacting on an insulator's layer, that shift instead comes from fits of ours to how tightly its structure is held, made on about 4,000 calculated states. With each face left out in turn, they miss those states' thermal part by 5% on average (about threefold in a rate at 250 °C). They're less sure in the most crowded states, and at a top that is no saddle. On a conductor's layer the same fits are used, and are less sure, since they were made on insulators. They're corrected there by half of their mean miss on the clean face, for that precursor or else for others. Every site is taken to cover 0.2 nm², to match the calculated one, to ignore its neighbours and to trap each molecule that strikes it while it's empty. Desorption follows from that by detailed balance. “At once” marks a constant over kT/h, about 10¹³ s⁻¹, where this theory fails and no spread is given. A reaction's rate is how fast an unreacted site is converted for good, if that were its only reaction. A product can fall back until its by-product leaves, or until a further step uses it up, which is assumed to take a second. Only the time that a site spends unreacted is counted, so a rate can exceed that step's. A reaction with no barrier, whose product lies below the bound molecule, is taken straight from the gas, with no wait as that molecule, so its rate is an upper limit. The rate includes the wait for a molecule, so it can't exceed the collisions, and methods that all reach that limit may still differ on the barrier. Tunnelling, other conformers and a weakly bound molecule's free gliding are left out, so the spread isn't the whole error. These are single steps on an ideal face, and not rates of growth."}, "known_errors": ["This method's transition states missed our check against measurements: r²SCAN+rVV10 put 18 of 19, mostly of small molecules on silicon and metals, lower against the gas than experiments do, and was off by 0.38 eV on average (76% of their mean size, or 3.7 decades in a rate at 250 °C), and rev-vdW-DF2 by 0.30 eV (59%). A second check judged r²SCAN+rVV10's mean errors by pass marks that we fixed beforehand. Its measurements are mostly of small molecules, and its desorptions mostly of weakly bound ones, near 200 K. The 55 free-energy barriers to desorption from metals were 22% off, mostly too high, which passes, but is no better than guessing one value for all (rev-vdW-DF2 was 30% off, mostly too low, and misses). Without Au and Ag r²SCAN+rVV10's error is 32%, which would miss. The 31 on bare oxides and graphite were 18% off, which passes (rev-vdW-DF2 was 29% off, and misses). The 20 prefactors of desorption were 1.5 decades off, mostly too high, which only just passes, but is no better than guessing one value for all. The 16 free-energy barriers to a first reaction on metals were 26% off, mostly too low, which misses (rev-vdW-DF2 was 26% off, mostly too low, and misses). The 14 free-energy barriers to a layer's decomposition on metals were 51% off, mostly too high, which misses, and is no better than guessing one value for all (rev-vdW-DF2 was 50% off, and misses). The worst was four times too high, in a perfect layer that left its fragments no free site, and 3 more layers gave no value. The 10 chances that a precursor reacts at a collision were 4.2 decades off, too high in 8, which misses, and is no better than guessing one value for all (rev-vdW-DF2 was 4.0 decades off, too high in 8, and misses). About half of those references are our estimates from the dose that saturates a face, whereas the calculation is for its best site. The 12 chances that H₂ or CH₄ reacts at a collision with a metal were 1.6 decades off, too high in 12, which passes (rev-vdW-DF2 was 1.0 decades off, too high in 10, and passes). The 43 full layers' densities were 27% off, which misses. On metals the outcome was right for 42 of 43 molecules that react on heating, and 18 of 27 that leave whole, which misses. Another 5 of its slowest cases hadn't ended. No rate was checked for a precursor of Mo, Ru or Hf, on a native oxide, or for any precursor on a layer.", "The layer is one packing in a small periodic cell, on an ideal slab, and a missing molecule repeats in every cell. A real layer has a range of gaps, and boundaries and dirt, and can spread aside to make room. A co-reactant can also change it, as by hydrolysing a silane's remaining ligands. So these numbers don't say whether a real film grows. No barrier in a layer has been checked against a measurement.", "Forty cases on layers were searched again, from another seed and with twice the effort. In r²SCAN+rVV10, 76 bound states moved by 0.06 eV on average (5% of the binding), and three were lower by 0.2 to 0.9 eV. 126 reactions' tops moved by 0.15 eV (13% of their mean distance from the gas's level): 12 were lower by 0.2 to 1.3 eV, and 14 higher by 0.2 to 1.0. So the fastest rate at 250 °C moved over a hundredfold on 17 of 75 faces. Both searches share their potentials and their rules for sites, and can miss the same path.", "Outside the rates, energies are electronic ones, extrapolated to no smearing, with no zero-point, thermal or entropy terms and no spin–orbit coupling. They hold for this slab and coverage, and the slab's size wasn't varied for this case.", "These are calculated steps on ideal slabs, and no forecast of whether or where a film grows, even where the methods agree. A rule that we built on such steps called 22 of 50 published cases of selective deposition rightly (44%), where always saying “no selectivity” gets 25.", "The Mo₂N(001) slab isn't in its lowest form. The values here count from the slab as it was prepared, unless they say otherwise."], "doubts": ["Some of these results are doubtful; see the notes after them."], "on_the_full_layer": {"the_layer_alone": {"room_above_the_roomiest_site_Å": 3.7, "moments_muB": {"cell": 3.53}, "work_function_eV": 2.9, "cell's_moment_by_method_muB": {"r²SCAN+rVV10": 3.5, "rev-vdW-DF2": 0.0, "optB88-vdW": 0.0}, "dipole_e_Å": 0.97}, "binding": {"value": {"quantity": "adsorption energy of the whole precursor, which is negative where it binds", "eV": {"r²SCAN+rVV10": -2.78, "optB88-vdW": -2.32, "rev-vdW-DF2": -2.32}, "agreement": "The slab's 3 methods with dispersion agree on the sign, and span 0.46 eV, or 17% of r²SCAN+rVV10's value."}, "held_by": "bonding of its C to the face's Mo and bonding of its O to the face's Mo", "shortest_distances_Å": {"its C to the face's Mo": 2.13}, "height_of_its_Ru_above_the_undisturbed_layer's_highest_heavy_atom_Å": -2.5, "bader_charge_of_the_bound_molecule_e": -2.65, "notes": ["In optB88-vdW the atoms' moments differ much from r²SCAN+rVV10's in the bound precursor and the layer alone.", "In rev-vdW-DF2 the atoms' moments differ much from r²SCAN+rVV10's in the bound precursor and the layer alone."]}, "reactions": [{"sort": "scission of its Ru–CO bond", "equation": "Ru(tmm)(CO)₃ → Ru(tmm)(CO)₂* + CO*"}], "not_searched": ["No further reaction was searched, since in the learned potential the precursor reacts freely with the face itself."], "rates": {"celsius": [150, 250, 350], "gas_pressure_Pa": 10, "log10_collisions_with_a_site_per_second": [4.2, 4.2, 4.1], "the_whole_molecule": {"vibrations": "estimated", "entropy_of_adsorption_J_per_mol_K_at_250_C_and_1_bar": -240, "desorption": {"log10_prefactor_per_second_at_250_C": 20.5, "arrhenius_activation_energy_eV_at_250_C": {"r²SCAN+rVV10": 2.74, "rev-vdW-DF2": 2.29, "optB88-vdW": 2.28}, "log10_rate_constant_per_second": {"r²SCAN+rVV10": [-12.2, -5.9, -1.7], "rev-vdW-DF2": [-6.8, -1.5, 2.0], "optB88-vdW": [-6.7, -1.5, 2.1], "spread": [5.5, 4.4, 3.8]}}, "log10_share_of_sites_taken_if_it_did_not_react": {"r²SCAN+rVV10": [0.0, 0.0, 0.0], "rev-vdW-DF2": [0.0, 0.0, 0.0], "optB88-vdW": [0.0, 0.0, 0.0], "spread": [0.0, 0.0, 0.0]}}, "reactions": [{"equation": "Ru(tmm)(CO)₃ → Ru(tmm)(CO)₂* + CO*"}]}}, "on_the_layer_with_one_molecule_missing": {"doubts": ["Some of these results are doubtful; see the notes after them."], "the_layer_alone": {"room_above_the_roomiest_site_Å": 6.0, "moments_muB": {"cell": -3.11}, "work_function_eV": 3.19, "cell's_moment_by_method_muB": {"r²SCAN+rVV10": 3.1, "rev-vdW-DF2": 0.0, "optB88-vdW": 0.0}, "dipole_e_Å": 0.74}, "binding": {"doubts": ["Some of these results are doubtful; see the notes after them."], "value": {"quantity": "adsorption energy of the whole precursor, which is negative where it binds", "eV": {"r²SCAN+rVV10": -3.27, "optB88-vdW": -2.77, "rev-vdW-DF2": -2.77}, "agreement": "The slab's 3 methods with dispersion agree on the sign, and span 0.50 eV, or 15% of r²SCAN+rVV10's value."}, "held_by": "bonding of its C to the face's Mo and bonding of its O to the face's Mo", "shortest_distances_Å": {"its C to the face's Mo": 2.04}, "height_of_its_Ru_above_the_undisturbed_layer's_highest_heavy_atom_Å": -2.5, "bader_charge_of_the_bound_molecule_e": -2.03, "notes": ["In optB88-vdW the atoms' moments differ much from r²SCAN+rVV10's in the bound precursor and the layer alone.", "In rev-vdW-DF2 the atoms' moments differ much from r²SCAN+rVV10's in the bound precursor and the layer alone."], "notes_on_the_results": {"doubts": ["The program warned of the electronic state or energy of the bound precursor (unconfirmed state)."]}}, "reactions": [{"sort": "scission of its Ru–CO bond", "equation": "Ru(tmm)(CO)₃ → Ru(tmm)(CO)₂* + CO*, and then CO leaves to the gas"}, {"sort": "the reaction of a pose as DFT relaxed it", "equation": "Ru(tmm)(CO)₃ → its products* (Ru–C parted)", "outcome": "A pose that the learned potential had reached from the gas, with springs keeping the precursor whole, reacted as DFT relaxed it. No barrier before that pose was searched for.", "values": [{"quantity": "reaction energy with all the products on the surface, from the layer and the gas apart", "eV": {"r²SCAN+rVV10": -3.38, "optB88-vdW": -2.83, "rev-vdW-DF2": -2.81}, "agreement": "The slab's 3 methods with dispersion agree on the sign, and span 0.57 eV, or 17% of r²SCAN+rVV10's value."}], "notes": ["In optB88-vdW the atoms' moments differ much from r²SCAN+rVV10's in the products on the surface and the layer alone.", "In rev-vdW-DF2 the atoms' moments differ much from r²SCAN+rVV10's in the products on the surface and the layer alone."], "states": [{"state": "the products on the surface", "energy_eV": -3.38, "height_of_its_Ru_above_the_undisturbed_layer's_highest_heavy_atom_Å": -2.9, "bonded_neighbours_Å": {"Ru118": "C131 1.86, C133 2.02, C122 2.19, C120 2.20, C119 2.28, N83 2.14"}, "bader_charges_e": {"Ru118": 0.63}, "moments_muB": {"cell": -4.05, "Ru118": 0.0}, "work_function_eV": 3.58, "dipole_e_Å": 0.43}], "positions_Å": {"the products on the surface": "Mo75 16.49 7.48 12.04; Mo79 10.48 7.54 11.94; N83 12.07 5.91 12.10; Mo92 7.59 7.38 12.11; Mo95 10.44 4.33 12.18; Mo96 13.61 7.38 12.28; Ru118 11.49 6.40 14.10; C119 12.84 4.77 14.93; C120 11.46 4.45 15.10; C121 10.79 3.45 14.26; C122 10.72 5.40 15.88; H123 13.41 5.24 15.72; H124 13.42 4.10 14.29; H125 9.78 3.27 14.63; H126 11.35 2.50 14.26; H127 9.65 5.27 15.96; H128 11.20 5.83 16.76; C129 14.89 7.17 13.72; O130 15.93 7.30 14.30; C131 12.08 7.81 15.14; O132 12.38 8.72 15.79; C133 9.58 6.92 13.68; O134 8.44 7.01 14.16"}}], "not_searched": ["No further reaction was searched, since in the learned potential the precursor reacts freely with the face itself."], "rates": {"celsius": [150, 250, 350], "gas_pressure_Pa": 10, "log10_collisions_with_a_site_per_second": [4.2, 4.2, 4.1], "the_whole_molecule": {"vibrations": "estimated", "entropy_of_adsorption_J_per_mol_K_at_250_C_and_1_bar": -218, "desorption": {"log10_prefactor_per_second_at_250_C": 19.3, "arrhenius_activation_energy_eV_at_250_C": {"r²SCAN+rVV10": 3.23, "rev-vdW-DF2": 2.74, "optB88-vdW": 2.73}, "log10_rate_constant_per_second": {"r²SCAN+rVV10": [-19.2, -11.8, -6.8], "rev-vdW-DF2": [-13.3, -7.0, -2.8], "optB88-vdW": [-13.3, -7.0, -2.8], "spread": [5.9, 4.8, 4.0]}}, "log10_share_of_sites_taken_if_it_did_not_react": {"r²SCAN+rVV10": [0.0, 0.0, 0.0], "rev-vdW-DF2": [0.0, 0.0, 0.0], "optB88-vdW": [0.0, 0.0, 0.0], "spread": [0.0, 0.0, 0.0]}}, "reactions": [{"equation": "Ru(tmm)(CO)₃ → Ru(tmm)(CO)₂* + CO*, and then CO leaves to the gas"}, {"equation": "Ru(tmm)(CO)₃ → its products* (Ru–C parted)", "note": "No barrier was found on the path to its product, so its rate is an upper limit.", "vibrations": "estimated", "log10_chance_that_a_colliding_molecule_reacts_before_it_leaves": {"r²SCAN+rVV10": [0.0, 0.0, 0.0], "rev-vdW-DF2": [0.0, 0.0, 0.0], "optB88-vdW": [0.0, 0.0, 0.0], "spread": [0.0, 0.0, 0.0]}, "log10_rate_per_site_per_second_if_it_were_the_only_reaction": {"r²SCAN+rVV10": [4.2, 4.2, 4.1], "rev-vdW-DF2": [4.2, 4.2, 4.1], "optB88-vdW": [4.2, 4.2, 4.1], "spread": [0.0, 0.0, 0.0]}}]}, "notes_on_the_results": {"doubts": ["The program warned of the electronic state or energy of the layer alone (unconfirmed state)."]}}, "notes_on_the_results": {"doubts": ["In r²SCAN+rVV10 this slab is slightly lower with weak magnetic moments, which may be an artefact of the functional."]}, "run_times": ["annealing of the layer with the learned potential PET-MAD and D3(BJ), 2 runs (117 to 138 atoms): 497 to 758 s each on 16 vCPUs (AMD EPYC, Intel Xeon).", "search for the precursor's poses on the layer with the learned potential PET-MAD and D3(BJ), 2 runs (134 to 155 atoms): 460 to 501 s each on 16 vCPUs (AMD EPYC).", "search for the precursor's reaction in the layer with the learned potential PET-MAD and D3(BJ), 2 runs (134 to 155 atoms): 1,922 to 2,296 s each on 16 vCPUs (AMD EPYC, Intel Xeon).", "r²SCAN+rVV10 relaxation of a molecule in the DFT code, with the learned potential PET-MAD choosing the steps, 2 runs (2 to 17 atoms): 14 to 42 s each on 8 vCPUs (AMD EPYC).", "r²SCAN+rVV10 single point of a molecule in the DFT code, with a search for lower electronic states, 2 runs (2 to 17 atoms): 18 to 45 s each on 8 vCPUs (AMD EPYC).", "r²SCAN+rVV10 relaxation, with the learned potential PET-MAD choosing the steps, 4 runs (153 to 155 atoms): 1,103 to 4,418 s each on 32 vCPUs (AMD EPYC, Intel Xeon).", "anneals by molecular dynamics, and relaxations with a learned potential, and not DFT, 4 runs (134 to 155 atoms): 44 to 153 s each on one shared H100.", "r²SCAN+rVV10 relaxation, with the learned potential PET-MAD choosing the steps, 10 runs (117 to 138 atoms): 1,461 to 3,872 s each on 16 vCPUs (AMD EPYC, Intel Xeon).", "r²SCAN+rVV10 single point, with a search for lower electronic states, 7 runs (117 to 138 atoms): 883 to 7,974 s each on 16 vCPUs (AMD EPYC, Intel Xeon).", "r²SCAN+rVV10 single point, with a search for lower electronic states, 4 runs (153 to 155 atoms): 717 to 3,444 s each on 32 vCPUs (AMD EPYC, Intel Xeon).", "r²SCAN+rVV10 search for a saddle in the DFT code, with the learned potential PET-MAD choosing the steps, 2 runs (155 atoms): 3,360 to 3,548 s each on 32 vCPUs (AMD EPYC).", "r²SCAN+rVV10 held relaxation, with the learned potential PET-MAD choosing the steps, 6 runs (155 atoms): 1,719 to 4,355 s each on 32 vCPUs (Intel Xeon).", "rev-vdW-DF2 single point, with a search for lower electronic states, 7 runs (117 to 138 atoms): 345 to 759 s each on 16 vCPUs (AMD EPYC, Intel Xeon).", "optB88-vdW single point, with a search for lower electronic states, 7 runs (117 to 138 atoms): 397 to 668 s each on 16 vCPUs (AMD EPYC, Intel Xeon).", "rev-vdW-DF2 single point of a molecule in the DFT code, with a search for lower electronic states, 2 runs (2 to 17 atoms): 12 to 36 s each on 8 vCPUs (AMD EPYC).", "optB88-vdW single point of a molecule in the DFT code, with a search for lower electronic states, 2 runs (2 to 17 atoms): 10 to 38 s each on 8 vCPUs (AMD EPYC).", "rev-vdW-DF2 single point, with a search for lower electronic states, 3 runs (155 atoms): 460 to 895 s each on 32 vCPUs (Intel Xeon).", "optB88-vdW single point, with a search for lower electronic states, 3 runs (155 atoms): 308 to 850 s each on 32 vCPUs (Intel Xeon).", "r²SCAN+rVV10 search for a saddle in the DFT code, with the learned potential PET-MAD choosing the steps (134 atoms): 7,238 s on 16 vCPUs (Intel Xeon).", "r²SCAN+rVV10 held relaxation, with the learned potential PET-MAD choosing the steps, 6 runs (134 atoms): 1,633 to 3,210 s each on 16 vCPUs (AMD EPYC, Intel Xeon)."]}